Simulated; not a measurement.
{"formula": "Ba3Ce2ThAs6", "space_group": "C2/m", "property": "Bader charges", "method": {"name": "r²SCAN+rVV10, with Bader's analysis of the density", "program": "our DFT code", "known_error": "In our tests on over 100 crystals, our DFT code's and VASP's mean charges of an element differed by 0.01 e in the median, and by about 0.3 e at most, in perchlorates, where our DFT code's match a calculation with all the electrons."}, "notes": ["A Bader charge is not an oxidation state: in a salt it's usually smaller, and in an alloy it also counts how the atoms share the space.", "Our own script averages the atoms' charges, and gives any maximum of the density on a bond between two like atoms of a non-metal or metalloid to those atoms.", "The values leave out spin–orbit coupling.", "The remaining notes are on the crystal's structure and ground state.", "r²SCAN leaves the 4f electron of trivalent Ce at the Fermi level, which can make an insulator a metal. A partly filled 4f shell has several states in r²SCAN, and a calculation can end in one that is up to 0.1 eV per atom above the lowest."], "caution": "The crystal's structure or ground state is in some doubt; see the notes after the results.", "values": {"mean_charges_e": {"Ba": 1.32, "Ce": 1.68, "Th": 2.0, "As": -1.55}, "mean_basin_volumes_Å3": {"Ba": 28.5, "Ce": 21.2, "Th": 23.9, "As": 36.8}}, "structure": {"cell": {"a": 7.597, "b": 13.159, "c": 7.869, "beta": 108.78}, "sites": [["Ba", "2a", 0, 0, 0], ["Ba", "4g", 0, 0.3338, 0], ["Ce", "4h", 0, 0.1667, 0.5], ["Th", "2d", 0, 0.5, 0.5], ["As", "4i", 0.2327, 0, 0.7088], ["As", "8j", 0.2382, 0.3316, 0.7092]], "relaxed_in": "r²SCAN+rVV10", "starting_structure": "a calculated one from the Alexandria database"}, "ground_state": {"method": "r²SCAN+rVV10", "program": "our DFT code", "energy_above_hull_meV_per_atom": 18, "magnetic_order": "none"}, "notes_on_the_results": {"notes": ["The remaining notes are on the crystal's structure and ground state.", "At its size, the gap in r²SCAN+rVV10 is typically 20 to 40% too narrow, by our tests, and can be under half the real one.", "Its Ce comes out tetravalent, with no moment, which is doubtful in a compound without N, O, F or Cl: in our tests Ce was trivalent in all 30 such compounds that had a gap and a measured structure, though most of their formulas ask for that. So the real crystal, if it exists, may have moments on Ce, and then a narrower gap or none, whatever the method's usual error."]}, "run_times": {"this_property": ["Our DFT code, r²SCAN+rVV10 single point with Bader charges (12 atoms, 108 k-points): 39 s on 16 vCPUs (Intel Xeon)."]}}